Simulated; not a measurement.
{"formula": "Ta6VPt", "space_group": "Pm-3", "property": "surface energy and work function", "of": {"face": "(1 1 0)", "terminations": ["2 Ta, with 2 Ta at 0.91 Å and VPt at 1.83 Å beneath it as cut", "2 Ta, with VPt at 0.91 Å beneath it as cut"]}, "method": {"name": "r²SCAN on a slab", "program": "dft"}, "notes": ["The cut breaks 37.1 Ta–Ta (2.57 to 3.16 Å), 10.6 Ta–Pt (2.89 Å) and 10.6 Ta–V (2.88 Å) bonds per nm², for the two new faces together.", "The slab's two sides differ, so its energy and stress are their means, and any pair of numbers is in the order of the terminations.", "The slab is bare and stoichiometric. A learned potential (PET-OMat) chose its cut and starting positions, from which r²SCAN relaxed it, with its middle held.", "The values leave out spin–orbit coupling.", "The remaining notes are on the crystal's structure and ground state.", "r²SCAN can give a metal moments that are too large, or that the real one lacks, and can choose the wrong order."], "caution": "Some of these results are doubtful; see the notes after them.", "structure": {"cell": {"a": 5.163}, "sites": [["Ta", "6f", 0.2486, 0, 0.5], ["V", "1a", 0, 0, 0], ["Pt", "1b", 0.5, 0.5, 0.5]], "relaxed_in": "r²SCAN", "starting_structure": "a calculated one from the Alexandria database", "slab": {"atoms": 48, "thickness_A": 11.0, "surface_cell": {"a": 7.3, "b": 10.33, "gamma": 90.0}}}, "values": {"mean_surface_energy_J_per_m2": null, "work_function_eV": null}, "ground_state": {"method": "r²SCAN", "program": "dft", "energy_above_hull_meV_per_atom": 16, "magnetic_order": "antiferromagnetic", "kind_of_order_is_decided_in_this_method": false}, "notes_on_the_results": {"notes": ["Those differ slightly, which adds to the error of any difference between the runs, and can by itself fail a check.", "The slab, or the cell that it's set against, may not have kept the crystal's state of spins and orbitals. So its figures are unreliable, and none is given as a value.", "The remaining notes are on the crystal's structure and ground state.", "The magnetic order is undecided, since the lowest states are too close to rank with confidence."], "on_the_method": {"known_error": "None applies, since it gives no value."}}, "run_times": {"this_property": ["The learned potential PET-OMat, first guess at the structure, which DFT may not use (16 atoms): 12 s on 4 vCPUs (Intel Xeon).", "The learned potential PET-OMat, screening and relaxations of candidate slabs, 3 runs (at most 96 atoms): from 43 s (1 face) to 2.1 min (7 faces) on 16 vCPUs, summing to 3.7 min.", "r²SCAN relaxation in a fixed cell, 6 runs (spin-polarised, cell with vacuum): from 96 s (16 atoms, 49 k-points, 6 steps) to 17 min (48 atoms, 20 k-points, 7 steps) on 16 vCPUs (Intel Xeon), summing to 60 min.", "r²SCAN single point, 10 runs (spin-polarised): from 1.7 min (16 atoms, 847 k-points) to 23 min (64 atoms, 40 k-points, cell with vacuum) on 16 vCPUs (Intel Xeon), summing to 82 min.", "r²SCAN relaxation in a fixed cell, 2 runs (48 atoms, 20 k-points, spin-polarised, cell with vacuum, 5 steps): 2.6 to 3.1 h each on 16 vCPUs (Intel Xeon).", "r²SCAN single point (48 atoms, 48 k-points, spin-polarised, cell with vacuum): 92 min on 16 vCPUs (Intel Xeon).", "Together these used 154 vCPU-hours.", "These runs were for 7 cuts of its faces together."]}}